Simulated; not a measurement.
{"formula": "Ce2AmBi3", "space_group": "P-3m1", "property": "electric field gradients and quadrupole couplings", "method": {"name": "r²SCAN+rVV10", "program": "dft", "known_error": "In our tests on 74 crystals, none a known magnet or with a U, 83 quadrupole couplings lay typically 10% from the measured ones, but small ones can be far off, and in four salts with nearly degenerate d orbitals Fe's Mössbauer splittings were mostly 1.6 to 3 times too large."}, "notes": ["The gradients are for atoms at rest. Vzz is the tensor's principal value of largest size. A coupling is the size of eQVzz/h, for the isotope's tabulated quadrupole moment Q (Stone, IAEA, INDC(NDS)-0833, 2021, and for Bi arXiv:2503.19488). A site's number counts its element's sites in the structure's order. The gradients are calculated with harder PAW data than usual, which can change the gradients at elements other than Bi by about a tenth.", "Spin–orbit coupling is left out, which can move the gradients at and beside Ce, Am and Bi. In our tests it moved some heavy elements' by next to nothing, and Bi's in Bi₂Se₃ by over half.", "The gradients are those of the magnetic state, whose order, uneven filling of the orbitals or slight distortion can give a site a gradient or an asymmetry that the structure's symmetry forbids. Where it makes a site's atoms differ, the largest is given. An NQR line leaves out the hyperfine field of that order, which would split it.", "The remaining notes are on the crystal's structure and ground state.", "Nearly all the compounds of Am from which the hull is built are copies of like elements' compounds, so a missing competing phase is likelier than usual.", "r²SCAN leaves the 4f electron of trivalent Ce at the Fermi level, which can make an insulator a metal. A partly filled 4f shell has several states in r²SCAN, and a calculation can end in one that is up to 0.1 eV per atom above the lowest.", "A partly filled 5f shell has several states in r²SCAN, and a calculation can end in one that is up to 0.1 eV per atom above the lowest, with another gap and another ranking of the magnetic orders. In our tests, r²SCAN's volumes for metals with moments on americium ran from 4 to 15% too large. In our tests against measurement, r²SCAN bound trivalent americium too weakly, by about 0.8 eV for each Am atom, and tetravalent by 0.4. So it can make americium divalent where it really isn't.", "The ground state's moments on americium are the spins alone, without the orbital moments that spin–orbit coupling brings. In trivalent americium, the usual kind, the orbital moment cancels the spin, so americium may really have no moment.", "DFT can miss strong correlation in the 5f bands of americium, so the real states at the Fermi level may be quite different.", "r²SCAN+rVV10 can give a metal moments that are too large, or that the real one lacks, and can choose the wrong order."], "caution": "The crystal's structure or ground state is in some doubt; see the notes after the results.", "values": {"sites": {"Ce": {"Vzz_1e21_V_per_m2": null}, "Am": {"Vzz_1e21_V_per_m2": null}, "Bi1": {"Vzz_1e21_V_per_m2": -0.86, "asymmetry": 0.0, "Vzz_axis": "along c", "isotope": "209Bi", "quadrupole_coupling_size_MHz": 8.82, "highest_NQR_line_MHz": 1.47}, "Bi2": {"Vzz_1e21_V_per_m2": -2.03, "asymmetry": 0.0, "Vzz_axis": "along c", "isotope": "209Bi", "quadrupole_coupling_size_MHz": 20.7, "highest_NQR_line_MHz": 3.46}}}, "structure": {"cell": {"a": 4.606, "c": 11.307}, "sites": [["Ce", "2d", "1/3", "2/3", 0.3314], ["Am", "1a", 0, 0, 0], ["Bi", "1b", 0, 0, 0.5], ["Bi", "2d", "1/3", "2/3", 0.8348]], "relaxed_in": "r²SCAN+rVV10", "starting_structure": "a guess, made by putting other elements into another crystal's structure, with its cell estimated from like compounds, by learned potentials and a fit to DFT's volumes"}, "ground_state": {"method": "r²SCAN+rVV10", "program": "dft", "energy_above_hull_meV_per_atom": 33, "magnetic_order": "ferromagnetic", "kind_of_order_is_decided_in_this_method": false}, "notes_on_the_results": {"notes": ["In 10²¹ V/m², Vzz comes out as −0.01 (asymmetry 0.00) at Ce and +0.91 (asymmetry 0.00) at Am. That isn't given as a value, since the f shell may be partly filled, and this calculation can't be relied on for which of its orbitals are filled.", "By Löwdin's projections, Bi1's p orbital along the axis of Vzz holds 1.28 electrons, and the two across it 1.28 each on average; Bi2's p orbital along the axis of Vzz holds 1.25 electrons, and the two across it 1.23 each on average. These counts move charge from anions to cations, so they compare only between sites with like neighbours, and to about 0.03 electron. In our tests an imbalance of under 0.2 electron followed the gradient poorly.", "The remaining notes are on the crystal's structure and ground state.", "The magnetic order is undecided, since the lowest states are too close to rank with confidence."]}, "run_times": {"this_property": ["r²SCAN+rVV10 single point with electric field gradients, 2 runs (6 atoms, spin-polarised, 800 eV cutoff): 2.4 min (1,944 k-points) and 5.3 min (1,125 k-points) on 16 vCPUs.", "r²SCAN+rVV10 single point (6 atoms, 576 k-points, spin-polarised): 51 s on 16 vCPUs (Intel Xeon).", "Together these used 2.3 vCPU-hours."]}}